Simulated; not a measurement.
{"formula": "Ba2SrFeO6", "space_group": "Fm-3m", "property": "magnetic moments under pressure", "method": {"name": "r²SCAN+U (U = 2.5 eV on Fe), from cells of slightly less and more volume with the shape and atoms relaxed, at 0 K", "program": "dft", "known_error": "In our tests of r²SCAN on three strongly magnetic metals, the net moment's fall with pressure was within 12% of the measured one in two of them, but three times too small in YFe₂, and in 29 crystals whose d ln m/d ln V was 1 or more, another meta-GGA found no magnetic order in half, and typically differed by a factor of two in the rest."}, "notes": ["The remaining notes are on the crystal's structure and ground state.", "r²SCAN+U can choose the wrong magnetic order, or give one to a crystal that really has none."], "caution": "The crystal's structure or ground state is in some doubt; see the notes after the results.", "structure": {"cell": {"a": 8.423}, "sites": [["Ba", "8c", 0.25, 0.25, 0.25], ["Sr", "4a", 0, 0, 0], ["Fe", "4b", 0.5, 0.5, 0.5], ["O", "24e", 0.281, 0, 0]], "relaxed_in": "r²SCAN+U (U = 2.5 eV on Fe)", "starting_structure": "a calculated one from the Open Quantum Materials Database"}, "values": {"log_moment_slope_with_log_volume": 0.26, "hydrostatic_bulk_modulus_GPa": 110}, "ground_state": {"method": "r²SCAN+U", "program": "dft", "energy_above_hull_meV_per_atom": 109, "magnetic_order": "ferromagnetic"}, "notes_on_the_results": {"notes": ["With 2% less and more volume (steps of 0.02 in ln V), and the shape and atoms relaxed, in the same magnetic order, the pressure changes by +2.30 and −2.10 GPa, which is a bulk modulus of 110 GPa.", "The integral of the spin density's size, which is 0.44 μB per atom, changes by −0.50% when squeezed and by +0.52% when stretched, so d ln m/d ln V is 0.26. The net moment doesn't change.", "The remaining notes are on the crystal's structure and ground state.", "The crystal's relaxation began in space group I4/m with 10 atoms in the primitive cell, and ended within 0.03 Å of the higher symmetry of space group Fm-3m.", "The Fe ions lie on a symmetry axis and, by a rough count from the net moment, may have their d level partly filled. Uniform strains that split it led to no clearly lower state, but no run started from a Jahn–Teller distortion that alternates from ion to ion. So r²SCAN+U could have missed a gap that needs such a distortion, or an order of the orbitals or charges.", "The crystal comes out as a metal with its U, which suits insulators: a U favours moments, and an order of charges or orbitals that would open a gap can be missed."]}, "run_times": {"this_property": ["r²SCAN+U relaxation in a fixed cell, 3 runs (10 atoms, 9×9×9 k-mesh, spin-polarised): from 13 s (1 step) to 45 s (3 steps) on 16 vCPUs, summing to 75 s."]}}